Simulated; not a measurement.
{"formula": "Co4Pt", "space_group": "I4/m", "property": "core-level shift in X-ray photoemission", "of": {"line": "Co 2p", "reference": "CoTe₂, in space group 164"}, "method": {"name": "r²SCAN without spin–orbit coupling, with a core electron lifted to the Fermi level on one atom in a supercell of 40 atoms, and the valence electrons relaxed (ΔSCF). Our own script subtracts the reference crystal's result", "program": "VASP 6.6.1", "known_error": "Our only tests on magnets were ten lines of Fe, Co, Ni, NiO, Co₃Sn₂S₂, CuBi₂O₄ and VN (to which r²SCAN gives moments), of which divalent Cu's lay 1.5 eV below the measured one, and the others from 0.7 below to 0.4 above, while in ionic oxides without moments most lines were about 1 eV too high."}, "notes": ["A positive shift is a higher binding energy than the reference's. The initial-state part is from the level's depth in the ground state, and the screening part is positive where the hole is screened less well than in the reference. Satellites, vibrations and surfaces are left out.", "The level's depth is from the crystal's own cell, and the screening part from two runs of the supercell with the same settings, with the hole and without. There the hole's atom is a species of its own, and the others may have softer PAW files.", "The reference was calculated at its structure as relaxed in r²SCAN+rVV10.", "The remaining notes are on the crystal's structure and ground state.", "r²SCAN puts the magnetic metals Cr, Fe and Co too low in energy beside many of their compounds, so one that has been made can seem unstable, most of all where that element is among its competing phases.", "r²SCAN can give a metal moments that are too large, or that the real one lacks, and can choose the wrong order."], "caution": "Some of these results are doubtful; see the notes after them.", "structure": {"cell": {"a": 5.739, "c": 3.606}, "sites": [["Co", "8h", 0.192, 0.4047, 0], ["Pt", "2a", 0, 0, 0]], "relaxed_in": "r²SCAN", "starting_structure": "a calculated one from the Alexandria database"}, "values": {"binding_energy_from_the_fermi_level_eV": 778.35, "binding_energy_shift_eV": 0.29, "initial_state_part_eV": 1.03, "screening_part_eV": -0.74, "counted_from": "the Fermi level", "reference_counted_from": "the Fermi level"}, "ground_state": {"method": "r²SCAN", "program": "our DFT code", "energy_above_hull_meV_per_atom": 58, "magnetic_order": "ferromagnetic"}, "notes_on_the_results": {"notes": ["The spins were started in the crystal's ferromagnetic order. The reference, CoTe₂, is calculated with no moments allowed, so any shift includes what the moments themselves do. The calculated moment on Co, if it is real, would split the line into a multiplet. That is left out, since the level is averaged over both spins, so a spectrum's tallest peak may lie elsewhere. The hole changes its atom's valence moment from 2.1 to 0.7 μB. A real line then has satellites, and this is the energy of its best screened part."]}, "run_times": {"this_property": ["VASP, r²SCAN ground state with its core levels, 2 runs: 1.9 min (3 atoms, 3,600 k-points) and 4.9 min (5 atoms, 1,440 k-points, spin-polarised) on 16 vCPUs.", "VASP, r²SCAN ΔSCF core-level binding energy from a ground state and a core-hole run, 2 runs: 18 min (54 atoms, 25 k-points) and 72 min (40 atoms, 4×4×4 k-mesh, spin-polarised) on 16 vCPUs (AMD EPYC).", "Together these used 26 vCPU-hours.", "Its runs, timed or not, include those on its reference."]}}